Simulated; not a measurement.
{"property": "adsorption energy", "adsorbate": "CO", "adsorbate_name": "carbon monoxide", "adsorbate_formula": "CO", "surface": "bare Mo(110)", "series": ["Adsorption of light diatomic gases on bare Mo(110), changing the molecule", "Adsorption of CO on the close-packed faces of bare metals, changing the metal", "Adsorption of CO on the metals, nitrides and oxides that meet in selective deposition, changing the surface"], "definition": "The energy of the slab with one adsorbate, less those of the relaxed clean slab and the free adsorbate, so that a negative one means binding. It has no zero-point, thermal or spin–orbit term.", "method": "Plane-wave PAW DFT, with a dipole correction and Gaussian smearing of 0.2 eV, extrapolated to none. r²SCAN+rVV10 relaxed the slabs at a cutoff of 570 eV with a Γ-centred 3×3 mesh. rev-vdW-DF2, vdW-DF2 and RPBE each relaxed the lowest structure and its references again, with no search of its own (so a looser form may be lower in it) and with the slab scaled to its own lattice, at 510 eV (570 for vdW-DF2). The free adsorbate is in a box, at Γ with 0.01 eV of smearing. The DFT code's cutoffs are the middle of a smooth edge, and its single points have its search for lower electronic states. The slab's runs have no spin.", "slab": "The slab was cut from the bulk crystal, with 4 atomic layers. The lowest 2 are held at the bulk's places. Its cell has 64 Mo, and one adsorbate on one side, which is 0.89 per nm².", "search": "The learned potential PET-MAD with D3 and another learned potential proposed poses from 208 starts and 24 further moves. DFT took a few steps in 10 trials, and went on to relax 4. The search was for the whole molecule, and didn't look for its reactions, whose products may lie much lower. Starts were put in contact, so a barrier may lie between the gas and a structure here.", "known_errors": "Against 21 measured energies of atoms, CH₃, CO and NO on late transition metals, most at a higher coverage than ours, r²SCAN+rVV10 failed our check. It missed them by 0.55 eV on average (23% of their mean), always binding too strongly, and changes between like cases by 0.14 eV (38%). The other methods' errors in the energies were 20% in rev-vdW-DF2, 8% in vdW-DF2 and 8% in RPBE. For CO and NO alone r²SCAN+rVV10's error was 51%, and it put CO on another site on 4 of 5 metals where it is measured on top. Against the RPA on its own structures, on Cu, Ru, Mo and TiN, r²SCAN+rVV10 bound molecules more strongly by 0.42 eV on average (44%, in 38 cases), and atoms and radicals by 0.45 eV (12%, in 17). rev-vdW-DF2 did so by 21% and 13%. In 70 random cases, two searches that were at least as thorough as this one differed by over 0.05 eV in five (by up to 1.2 eV, or about 50%), and in a sixth only one of them found a minimum with the molecule whole. So a lower structure is missed in a few per cent or more. In 25 cases, 1.3 to 2 times the area moved the energy by 0.02 eV on average (1%), and 0.19 at most. On ten metallic faces two more held layers moved CO's and O's energies by 0.06 eV on average (2%), and by 0.13 at most.", "adsorption_energy_eV": {"r²SCAN+rVV10": -2.19, "rev-vdW-DF2": -1.97, "vdW-DF2": -1.3, "RPBE": -1.48}, "agreement": "The 4 functionals agree on the sign. They span 0.89 eV, or 41% of r²SCAN+rVV10's value.", "log10_of_the_desorption_rate_per_s": {"about": "Only an estimate, which takes the binding energy for the barrier. Its prefactor of 1e15 per second is assumed, and could be off by two or three powers of ten. Each 0.1 eV of error in the energy is about another, and r²SCAN+rVV10 mostly binds too strongly, so the true rate is probably higher, and may lie outside the range. A reaction may come first.", "150 °C": {"r²SCAN+rVV10": -11, "range_over_the_functionals": [-11, 0]}, "300 °C": {"r²SCAN+rVV10": -4, "range_over_the_functionals": [-4, 4]}}, "in_r²SCAN+rVV10": {"geometry": {"about": "A bond here is a distance within 0.4 Å of the sum of two covalent radii, or 0.3 Å with H.", "binding": "Its C is bonded to 3 Mo of the surface; its O is bonded to 2 Mo of the surface.", "bonds_to_the_surface": {"adsorbate C to surface Mo": {"ang": [1.96, 2.28, 2.32], "bond_index_ICOBI": [0.96, 0.37, 0.29]}, "adsorbate O to surface Mo": {"ang": [2.29, 2.37], "bond_index_ICOBI": [0.25, 0.22]}}, "height_of_its_lowest_C_over_the_outermost_Mo_ang": 1.37, "its_most_changed_bonds_free_and_adsorbed_ang": {"C–O": [[1.126, 1.267]]}, "largest_move_in_the_slab_but_for_H_ang": {"Mo": 0.13}, "shortest_distance_to_its_periodic_images_ang": 9.86}, "parts_of_the_energy_eV": {"straining_the_slab": 0.18, "straining_the_adsorbate": 0.88, "joining_the_two_in_those_shapes": -3.25}, "rVV10's_term_within_the_whole_eV": -0.19, "bader_charges_e": {"net_on_the_adsorbate's_atoms": -1.14, "at_its_closest_bonds_before_and_after": {"adsorbate C": [1.21, 0.05], "adsorbate O": [-1.21, -1.19], "surface Mo": [-0.07, 0.33]}}, "dipole_of_the_free_adsorbate_debye": 0.18, "work_function_clean_and_covered_eV": [4.74, 4.82], "d_band_centre_of_the_clean_site_from_the_fermi_level_eV": {"Mo": -0.22}, "vibrations": {"about": "Harmonic and unscaled. The slab is fixed but for atoms bonded to the adsorbate (unless 6.5 or more times as heavy as their partner), so some modes are partly the slab's. The zero-point change is with all of it fixed. The adsorbed list has only modes with over 12% of their kinetic energy on the adsorbate. Modes against the surface are rough, and those under 100 cm⁻¹ aren't listed.", "free_per_cm": [2196], "adsorbed_per_cm": [1379, 504, 383, 321, 241, 187, 149, 143, 120], "change_of_zero_point_energy_on_adsorption_eV": 0.05}, "other_relaxed_structures": [{"binding": "Its C is bonded to 2 Mo of the surface; its O is bonded to 1 Mo of the surface.", "closest_bonds": ["adsorbate C to surface Mo, 1.99 Å", "adsorbate C to surface Mo, 2.23 Å"], "energy_from_the_same_zero_eV": -2.17}, {"binding": "Its C is bonded to 3 Mo of the surface; its O is bonded to 3 Mo of the surface.", "closest_bonds": ["adsorbate C to surface Mo, 2.01 Å", "adsorbate C to surface Mo, 2.18 Å"], "energy_from_the_same_zero_eV": -2.04}, {"binding": "Its C is bonded to 3 Mo of the surface, in a hollow with no atom of the next layer beneath it.", "closest_bonds": ["adsorbate C to surface Mo, 2.02 Å", "adsorbate C to surface Mo, 2.58 Å"], "energy_from_the_same_zero_eV": -2.01}], "structure": {"about": "In Å, from the slab's nearest atom, with z along the outward normal.", "cell_ang": [[10.891, 0.0, 0.0], [-3.63, 10.268, 0.0], [0.0, 0.0, 24.0]], "adsorbate": ["C -1.12 -0.87 1.35", "O -2.18 -1.32 1.89"], "nearest_atoms_of_the_slab": ["Mo 0.00 0.00 0.00", "Mo -1.80 -2.60 0.02", "Mo -2.83 0.02 0.05", "Mo 0.95 -2.59 -0.01", "Mo -4.57 -2.57 -0.06", "Mo -0.92 -1.29 -2.17", "Mo -0.92 2.58 -0.04", "Mo -5.51 0.00 -0.02", "Mo -1.80 1.28 -2.16", "Mo 2.74 -0.01 -0.03"]}}, "as_the_other_functionals_relaxed_it": {"rev-vdW-DF2": {"lattice_longer_by_percent": 0.1, "bond_from_its_C_to_Mo_ang": 1.97}, "vdW-DF2": {"lattice_longer_by_percent": 2.7, "binding": "Its C is bonded to 2 Mo of the surface; its O is bonded to 1 Mo of the surface.", "bond_from_its_C_to_Mo_ang": 2.04}, "RPBE": {"lattice_longer_by_percent": 1.0, "binding": "Its C is bonded to 2 Mo of the surface; its O is bonded to 1 Mo of the surface.", "bond_from_its_C_to_Mo_ang": 2.01}}, "orbital_levels_from_the_vacuum_eV": {"about": "An empty level within 1.2 eV of the vacuum is left out.", "r²SCAN+rVV10": {"free_adsorbate": {"highest_filled": -9.43, "lowest_empty": -1.61}}}, "runs_below": "They are those on the slab with its adsorbate, and any that ran out of memory. The references' had like inputs, and are left out with their warnings. The first steps were stopped after six on purpose, which the DFT code can call a failure.", "run_times": ["relaxations with a learned potential, and not DFT (66 atoms): 8 s on one shared H100.", "search for poses with the learned potential PET-MAD-S 1.6.0 and D3 (66 atoms): 566 s on 16 vCPUs (AMD EPYC).", "r²SCAN+rVV10 first steps from several poses in the DFT code, 3 runs (66 atoms): 650 to 1,543 s each on 8 vCPUs (AMD EPYC).", "r²SCAN+rVV10 relaxation (66 atoms): 383 s on 8 vCPUs (AMD EPYC).", "r²SCAN+rVV10 forces at displaced structures, for vibrations, in the DFT code (66 atoms): 3,714 s on 8 vCPUs (AMD EPYC).", "r²SCAN+rVV10 single point, 4 runs (66 atoms): 359 to 698 s each on 8 vCPUs (AMD EPYC).", "rev-vdW-DF2 relaxation (66 atoms): 302 s on 8 vCPUs (AMD EPYC).", "rev-vdW-DF2 single point (66 atoms): 123 s on 8 vCPUs (AMD EPYC).", "vdW-DF2 relaxation (66 atoms): 659 s on 8 vCPUs (AMD EPYC).", "vdW-DF2 single point (66 atoms): 142 s on 8 vCPUs (AMD EPYC).", "RPBE relaxation (66 atoms): 483 s on 8 vCPUs (AMD EPYC).", "RPBE single point (66 atoms): 103 s on 8 vCPUs (AMD EPYC)."]}